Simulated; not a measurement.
{"formula": "Li2AgVCl6", "space_group": "R3", "property": "relaxed structure and formation energy", "method": {"name": "r²SCAN+U (U = 1 eV on V)", "program": "dft", "known_error": "On oxides and halides with a U in our tests, it missed measured formation enthalpies by 0.03 eV per atom and volumes by 1% on average. Its competing phases and elements may have used any of our builds. Put on one zero, their energies agreed within 0.13 meV per atom in nine of ten, but about one magnetic run in fifty ended in another state."}, "notes": ["A learned potential took the relaxation's first steps, and DFT finished it. No distortion of lower symmetry was looked for, except any that an order of spins or orbitals brings, so the crystal may be unstable against one.", "The hull is built from a list of measured and predicted phases of these elements, in the same method. Most of those were relaxed by a learned potential and then loosely by DFT, which in a few left the potential's cell as it was.", "The energies of the metals with a U, and of O₂, F₂ and Cl₂, each have a shift that is fitted to measured formation enthalpies.", "A label such as Li1 counts that element's sites, in the structure's order.", "The formation energy is relative to bcc Li, fcc Ag, V's fitted energy and Cl₂'s fitted energy.", "Our list of phases has no other structure of this formula, so none was compared.", "In our tests on five chlorides and bromides, the gap in r²SCAN with a U was up to 1.5 eV too narrow.", "r²SCAN+U can choose the wrong magnetic order, or give one to a crystal that really has none."], "caution": "Some of these results are doubtful; see the notes after them.", "values": {"formation_energy_eV_per_atom": -1.531, "energy_above_hull_meV_per_atom": 18, "band_gap_eV": 1.22, "gap_is_direct": false, "least_direct_gap_eV": 1.23, "density_g_per_cm3": 3.11, "volume_Å3_per_atom": 20.58, "magnetic_order": "ferromagnetic", "kind_of_order_is_decided_in_this_method": false, "net_moment_μB_per_formula_unit": 2.0, "dimensions_of_bonding": 3, "is_polar": true, "nearest_neighbours_Å": {"V–Cl": 2.4, "Li–Cl": 2.49, "Ag–Cl": 2.63}, "neighbours": {"Li1": "6 Cl (3 at 2.49 and 3 at 2.61 Å) [LiCl₆ octahedron, angles 81 to 97°]", "Li2": "6 Cl (3 at 2.50 and 3 at 2.70 Å) [LiCl₆ octahedron, angles 75 to 100°]", "Ag": "6 Cl (3 at 2.63 and 3 at 2.87 Å) [AgCl₆ octahedron, angles 81 to 102°]", "V": "6 Cl (3 at 2.40 and 3 at 2.41 Å) [VCl₆ octahedron, angles 86 to 94°]", "Cl1": "1 V at 2.40 Å, 2 Li at 2.50 and 2.61 Å and 1 Ag at 2.87 Å", "Cl2": "1 V at 2.41 Å, 2 Li at 2.49 and 2.70 Å and 1 Ag at 2.63 Å"}, "shortest_distances_of_other_pairs_Å": {"Li–V": 3.39, "Li–Ag": 3.4}, "lowest_mixture_of_other_formulas": [{"formula": "Li5VCl8", "space_group": "Cmmm", "share_of_atoms": 0.56, "formation_energy_eV_per_atom": -1.901, "structure_is_by_analogy": true}, {"formula": "VCl3", "space_group": "P-1", "share_of_atoms": 0.24, "formation_energy_eV_per_atom": -1.493, "structure_is_from": "the Materials Project"}, {"formula": "AgCl", "space_group": "Fm-3m", "share_of_atoms": 0.2, "formation_energy_eV_per_atom": -0.63, "structure_is_from": "the Materials Project"}], "energy_above_that_mixture_meV_per_atom": 18}, "structure": {"cell": {"a": 6.381, "c": 17.503}, "sites": [["Li", "3a", 0, 0, 0], ["Li", "3a", 0, 0, 0.4853], ["Ag", "3a", 0, 0, 0.194], ["V", "3a", 0, 0, 0.6789], ["Cl", "9b", 0.0077, 0.3215, 0.7519], ["Cl", "9b", 0.0225, 0.7135, 0.5944]], "relaxed_in": "r²SCAN+U (U = 1 eV on V)", "before_relaxation": {"source": "a calculated one from the Alexandria database", "space_group": "R3", "cell": {"a": 6.408, "c": 17.653}, "sites": [["Li", "3a", 0, 0, 0], ["Li", "3a", 0, 0, 0.485], ["Ag", "3a", 0, 0, 0.1924], ["V", "3a", 0, 0, 0.6761], ["Cl", "9b", 0.0091, 0.3195, 0.7498], ["Cl", "9b", 0.0234, 0.7159, 0.5927]]}}, "notes_on_the_results": {"notes": ["Through its 6 Cl, Li1 shares a face with 1 Ag, edges with 3 V, and corners with 6 Li (Li–Cl–Li 125 to 139°) and 3 Ag. Through its 6 Cl, Li2 shares a face with 1 V, edges with 3 Ag, and corners with 6 Li (Li–Cl–Li 125 to 139°) and 3 V. Through its 6 Cl, Ag shares a face with 1 Li, edges with 3 Li, and corners with 3 Li and 6 V. Through its 6 Cl, V shares a face with 1 Li, edges with 3 Li, and corners with 3 Li and 6 Ag.", "The magnetic order is undecided, since the lowest states are too close to rank with confidence.", "The gap depends on the order: in r²SCAN+U and on the same k-points, another state, with opposed spins and no net moment, has a gap that is 0.12 eV wider.", "Occupations of the d shells' natural orbitals, out of 1 for each spin, with U = 1 eV on V: V, majority 0.99 × 2, 0.28 × 2, 0.14 and minority 0.23 × 2, 0.09, 0.07 × 2.", "The electrons with a U may settle in several states, and this is the lowest that a search found in this cell.", "The band gap is indirect, from the zone-boundary point k = (0, 0.5, 1) to Γ. Both edges of the gap belong to the majority spin. The least direct gap within one spin lies at Γ. Here k is in the reciprocal axes of the conventional cell."]}, "run_times": {"relaxation_and_ground_state": ["The learned potential PET-OMat, first guess at the structure, which DFT may not use (10 atoms): 8 s on 4 vCPUs (AMD EPYC).", "r²SCAN+U single point (10 atoms, 4×4×4 k-mesh, spin-polarised): 35 s on 4 vCPUs (Intel Xeon).", "r²SCAN+U search for the lowest filling of the orbitals, 2 runs (10 atoms, 16 k-points, spin-polarised, light settings): 12 to 41 s each on 4 vCPUs (Intel Xeon).", "r²SCAN+U single point, 6 runs: from 7 s (10 atoms, 4×4×4 k-mesh, light settings) to 26 s (20 atoms, 32 k-points, spin-polarised, light settings) on 4 vCPUs (Intel Xeon), summing to 83 s.", "r²SCAN+U single point, 4 runs (spin-polarised): from 14 s (20 atoms, 32 k-points, light settings) to 66 s (20 atoms, 108 k-points) on 16 vCPUs (Intel Xeon), summing to 1.9 min.", "r²SCAN+U relaxation (10 atoms, 4×4×4 k-mesh, spin-polarised, 6 steps): 11 s on 16 vCPUs (Intel Xeon).", "r²SCAN+U single point with band energies, 2 runs (10 atoms, 6×6×6 k-mesh, spin-polarised): 13 s (bands at 69 k-points) and 15 s (bands at 10 k-points) on 16 vCPUs (Intel Xeon).", "Together these used 53 vCPU-minutes."]}}